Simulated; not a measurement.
{"formula": "SiS2", "space_group": "I-42d", "property": "band gap under pressure", "method": {"name": "r²SCAN, from cells of slightly less and more volume with the shape and atoms relaxed, at 0 K", "program": "dft", "known_error": "In our tests of r²SCAN on nine mostly stiff crystals without moments, the gap's dE/d ln V was on average 1.0 eV from the measured one and its dE/dP 7 meV per GPa, though a soft crystal's error per GPa can be many times that."}, "notes": ["The remaining notes are on the crystal's structure and ground state.", "The measured crystal that matches it was made under high pressure, and may be only metastable at normal pressure.", "A real form can lie above another if it is made at high pressure or temperature. DFT can also misrank two forms, as r²SCAN puts rutile above anatase, and hcp Co above bcc.", "The gap in r²SCAN is typically 20 to 30% too narrow, by our tests."], "caution": "Some of these results are doubtful; see the notes after them.", "structure": {"cell": {"a": 5.553, "c": 8.698}, "sites": [["Si", "4a", 0, 0, 0], ["S", "8d", 0.2177, 0.25, 0.125]], "relaxed_in": "r²SCAN", "starting_structure": "a measured one from the Crystallography Open Database"}, "values": {"gap_slope_with_pressure_meV_per_GPa": -162, "gap_slope_with_log_volume_eV": 4.62, "least_direct_gap_slope_with_log_volume_eV": null, "hydrostatic_bulk_modulus_GPa": 28.6}, "ground_state": {"method": "r²SCAN", "program": "dft", "energy_above_hull_meV_per_atom": 22, "band_gap_eV": 3.53, "magnetic_order": "none"}, "notes_on_the_results": {"notes": ["With 2% less and more volume (steps of 0.02 in ln V), and the shape and atoms relaxed, the pressure changes by +0.58 and −0.56 GPa, which is a bulk modulus of 28.6 GPa. Each 1% of volume changes a by 0.51% and c by −0.03%.", "The r²SCAN gap changes by −95 meV when squeezed and by +90 meV when stretched, so dE/d ln V is 4.62 eV and dE/dP is −161.8 meV per GPa.", "The least direct gap changes by −105 meV when squeezed and by +65 meV when stretched. Those make no single slope. The squeezed side alone gives a dE/d ln V of 5.24 eV and the stretched side 3.23, and neither counts as a result.", "The remaining notes are on the crystal's structure and ground state.", "The crystal lies 22 meV per atom above another structure of this formula, one built by analogy with a form of GeS₂, in space group P2_1/c, whose strongest bonds, judged by their lengths, form layers."]}, "run_times": {"this_property": ["r²SCAN relaxation in a fixed cell, 7 runs (6 atoms, 7×7×7 k-mesh): from 4 s (1 step) to 14 s (2 steps) on 4 vCPUs, summing to 68 s.", "r²SCAN single point with band energies, 3 runs (6 atoms, 75 k-points): from 4 s (bands at 23 k-points) to 7 s (bands at 39 k-points) on 4 vCPUs, summing to 16 s.", "Together these used 5.6 vCPU-minutes."]}}